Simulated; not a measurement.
{"formula": "Sr0.667Ca0.333Ta2O6", "space_group": "Pnma", "property": "random alloy", "of": {"alloy": "Sr1-xCaxTa2O6", "x": 0.333}, "method": {"name": "r²SCAN on a special quasirandom cell of 108 atoms, at 0 K and without the entropy of mixing; the gap is HSE06's without spin–orbit coupling, self-consistent on one k-point, plus what a dense mesh adds in the end members, and with degenerate band edges averaged", "program": "The DFT code, and icet 4.0 for the arrangement"}, "notes": ["A point with no name holds a band edge of an end member, and in the alloy may lie on a valley's slope.", "The gap with spin–orbit coupling is HSE06's, less the 0.03 eV that the coupling takes from the end members' gaps in r²SCAN, in proportion.", "In our tests two codes' mixing energies differed by up to 1.3 meV per atom, which here would be 0.05 eV in the interaction parameter.", "The cell holds only 4 Ca atoms, so it is a rough stand-in for a random alloy, above all for the bowing.", "The distances are means over each shared site's 8 nearest atoms.", "The formation energy is relative to fcc Ca, fcc Sr (ferromagnetic in r²SCAN, unlike the real metal; the moments lower that metal by about 8 meV per Sr atom), bcc Ta and O₂ molecules.", "Coordinates of k are in the reciprocal axes of the conventional cell."], "caution": "Some of these results are doubtful; see the notes after them.", "values": {"band_gap_eV": 4.96, "band_gap_with_spin_orbit_eV": 4.93, "gap_type": null, "valence_top_at": "Γ", "conduction_bottom_at": "Γ", "gaps_to_the_conduction_edge_at_other_points_eV": {"near k = (0, 0.25, 0)": 5.22}, "bowing_at_this_x_eV": 0.01, "end_members_gaps_in_this_structure_eV": {"SrTa2O6": 4.86, "CaTa2O6": 5.15}, "mixing_energy_meV_per_atom": 4.1, "interaction_parameter_eV_per_shared_site": 0.168, "formation_energy_eV_per_atom": -3.29, "density_g_per_cm3": 7.55, "volume_Å3_per_atom": 12.94, "volume_above_vegards_law_percent": 0.1, "mean_nearest_neighbour_distances_Å": {"Sr–O": 2.58, "Ca–O": 2.52}}, "structure": {"cell": {"a": 11.068, "b": 7.596, "c": 5.54}, "sites": [[{"Sr": 0.667, "Ca": 0.333}, "4c", 0.0401, 0.25, 0.0396], ["Ta", "8d", 0.1421, 0.5047, 0.536], ["O", "4c", 0.1457, 0.25, 0.4622], ["O", "4c", 0.3728, 0.25, 0.1459], ["O", "8d", 0.0241, 0.5355, 0.2783], ["O", "8d", 0.2132, 0.0531, 0.862]], "relaxed_in": "r²SCAN", "starting_structure": "one between the relaxed SrTa2O6 and CaTa2O6, both begun in the structure of SrTa2O6, which is a measured one from the Crystallography Open Database"}, "ground_state": {"method": "r²SCAN", "program": "dft", "energy_above_hull_meV_per_atom": 4}, "notes_on_the_results": {"notes": ["The direct and indirect gaps are too close to tell which is the smaller.", "The structure is the supercell's average, in SrTa2O6's symmetry, and the atoms lie up to 0.07 Å from its sites. A learned potential took the relaxation's first steps, and DFT finished it."], "on_the_method": {"known_error": "In our tests on 35 oxides of early transition metals to which it gave over 4 eV, HSE06's gap was always wider than the measured one, mostly an edge of absorption, by 1.0 eV on average."}}, "run_times": {"this_property": ["The learned potential PET-MAD, first guess at the structure, which DFT may not use, 2 runs (36 atoms): 10 to 13 s each on 4 vCPUs (AMD EPYC).", "r²SCAN single point, 2 runs (36 atoms): 14 s (24 k-points, spin-polarised) and 14 s (90 k-points) on 16 vCPUs (AMD EPYC).", "r²SCAN single point (36 atoms, 18 k-points): 17 s on 4 vCPUs (AMD EPYC).", "r²SCAN relaxation (36 atoms, 24 k-points, 6 steps): 14 s on 16 vCPUs (AMD EPYC).", "r²SCAN single point with band energies (36 atoms, 24 k-points, bands at 58 k-points): 22 s on 16 vCPUs (AMD EPYC).", "r²SCAN single point with band energies (36 atoms, 24 k-points, bands at 4 k-points): 21 s on 4 vCPUs (AMD EPYC).", "r²SCAN+SOC single point with band energies (36 atoms, 18 k-points, bands at 12 k-points): 21 s on 16 vCPUs (AMD EPYC).", "r²SCAN single point, 3 runs (36 atoms, 24 k-points): from 27 s to 38 s (spin-polarised) on 4 vCPUs (AMD EPYC), summing to 94 s.", "r²SCAN single point, 2 runs (36 atoms): 12 s (24 k-points, spin-polarised) and 13 s (96 k-points) on 16 vCPUs.", "r²SCAN relaxation, 3 runs: from 13 s (36 atoms, 18 k-points, 6 steps) to 54 s (108 atoms, 2×2×2 k-mesh, 4 steps) on 16 vCPUs (AMD EPYC), summing to 81 s.", "r²SCAN single point with band energies, 3 runs: from 13 s (36 atoms, 24 k-points, bands at 11 k-points) to 29 s (108 atoms, 1 k-point, bands at 2 k-points) on 16 vCPUs, summing to 63 s.", "r²SCAN single point with band energies, 2 runs (36 atoms, 3 k-points, bands at 2 k-points): 12 to 13 s each on 4 vCPUs (AMD EPYC).", "The learned potential PET-MAD, relaxations of the shaken end members, with the choice of their supercell (108 atoms): 70 s on 4 vCPUs (AMD EPYC).", "HSE06 single point with band energies, 4 runs (36 atoms, bands at 2 k-points): from 30 s (18 k-points) to 43 s (3 k-points) on 16 vCPUs, summing to 2.3 min.", "icet and the learned potential PET-MAD, search for a special quasirandom structure, and its relaxation to start DFT from (108 atoms): 67 s on 4 vCPUs (AMD EPYC).", "r²SCAN+SOC single point with band energies, 2 runs (36 atoms, 3 k-points, bands at 2 k-points): 10 to 13 s each on 16 vCPUs (AMD EPYC).", "HSE06 single point with unfolded bands (108 atoms, 1 k-point, bands at 2 k-points): 17 min on 16 vCPUs (AMD EPYC).", "Together these used 6.8 vCPU-hours.", "Of these, the runs added for a random alloy's supercell (methods run: a learned potential, r²SCAN, HSE06, r²SCAN+SOC) used 6.7 vCPU-hours.", "A calculation may also rest on runs that weren't added for it.", "Its runs, timed or not, include those on its pure end members."]}}